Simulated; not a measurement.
{"formula": "C28H20N4O10", "space_group": "P-1", "property": "relaxed structure and formation energy", "method": {"name": "r²SCAN+rVV10", "program": "dft", "known_error": "On molecular and organic crystals with hydrogen in our tests, none with a Hubbard U, it put 14 formation energies 0.1 eV per atom below their measured enthalpies, and made volumes 5% too small, on average. Its competing phases and elements may have used any of our builds. Put on one zero, their energies agreed within 0.13 meV per atom in nine of ten, but about one magnetic run in fifty ended in another state."}, "notes": ["The hull is built from a list of measured and predicted phases of these elements, in the same method. Most of those were relaxed by a learned potential and then loosely by DFT, which in a few left the potential's cell as it was.", "The formation energy leaves out zero-point energy, which matters with so much hydrogen, and in our tests those of compounds rich in N–H bonds lay 0.06 to 0.19 eV per atom below their measured enthalpies.", "The cohesive energy is relative to free atoms, and not to free molecules.", "An organic compound can lie far above the hull and still keep, since its bonds change only over high barriers.", "The groups are judged by their atoms' distances, and leave out bonds to metals.", "A label such as C1 counts that element's sites, in the structure's order.", "The formation energy is relative to graphite, H₂ molecules, O₂ molecules and N₂ molecules.", "Our list of phases has no other structure of this formula, so none was compared."], "caution": "Some of these results are doubtful; see the notes after them.", "structure": {"cell": {"a": 8.058, "b": 8.79, "c": 9.142, "alpha": 110.48, "beta": 104.57, "gamma": 96.54}, "sites": [["C", "2i", 0.0171, 0.2496, 0.0741], ["C", "2i", 0.034, 0.4459, 0.9431], ["C", "2i", 0.0498, 0.6436, 0.8134], ["C", "2i", 0.0573, 0.2928, 0.9531], ["C", "2i", 0.0748, 0.4934, 0.8218], ["C", "2i", 0.1244, 0.1787, 0.8336], ["C", "2i", 0.1343, 0.3769, 0.6977], ["C", "2i", 0.273, 0.8345, 0.4535], ["C", "2i", 0.3097, 0.9265, 0.3609], ["C", "2i", 0.3102, 0.6798, 0.4229], ["C", "2i", 0.384, 0.6132, 0.2975], ["C", "2i", 0.3854, 0.8576, 0.234], ["C", "2i", 0.4209, 0.7022, 0.2045], ["C", "2i", 0.4212, 0.9526, 0.1342], ["H", "2i", 0.0379, 0.133, 0.0822], ["H", "2i", 0.0792, 0.6763, 0.7175], ["H", "2i", 0.2294, 0.1316, 0.4864], ["H", "2i", 0.2173, 0.8895, 0.5511], ["H", "2i", 0.2826, 0.6082, 0.4926], ["H", "2i", 0.3156, 0.1525, 0.34], ["H", "2i", 0.3018, 0.9827, 0.0728], ["H", "2i", 0.4749, 0.6463, 0.1064], ["H", "2i", 0.4739, 0.8806, 0.0402], ["H", "2i", 0.5153, 0.0717, 0.2104], ["O", "2i", 0.1495, 0.0449, 0.8274], ["O", "2i", 0.1593, 0.2292, 0.7145], ["O", "2i", 0.1607, 0.3945, 0.5804], ["O", "2i", 0.3744, 0.3703, 0.3371], ["O", "2i", 0.4823, 0.3925, 0.1484], ["N", "2i", 0.2698, 0.0761, 0.3889], ["N", "2i", 0.4165, 0.4509, 0.2597]], "relaxed_in": "r²SCAN+rVV10", "before_relaxation": {"source": "a measured one from the Crystallography Open Database", "space_group": "P-1", "cell": {"a": 8.307, "b": 8.894, "c": 9.179, "alpha": 110.23, "beta": 103.87, "gamma": 97.11}, "sites": [["C", "2i", 0.0161, 0.253, 0.0742], ["C", "2i", 0.0326, 0.4462, 0.943], ["C", "2i", 0.0475, 0.6405, 0.8129], ["C", "2i", 0.0548, 0.2962, 0.9561], ["C", "2i", 0.0722, 0.4924, 0.8223], ["C", "2i", 0.1223, 0.182, 0.8361], ["C", "2i", 0.132, 0.3759, 0.699], ["C", "2i", 0.2753, 0.829, 0.4515], ["C", "2i", 0.3088, 0.9208, 0.3615], ["C", "2i", 0.3101, 0.6773, 0.4223], ["C", "2i", 0.3809, 0.6125, 0.2956], ["C", "2i", 0.3829, 0.8543, 0.2334], ["C", "2i", 0.4175, 0.7016, 0.2055], ["C", "2i", 0.4201, 0.9478, 0.1343], ["H", "2i", 0.0321, 0.151, 0.08], ["H", "2i", 0.0738, 0.6697, 0.7297], ["H", "2i", 0.222, 0.1108, 0.4675], ["H", "2i", 0.2265, 0.8738, 0.536], ["H", "2i", 0.2873, 0.6172, 0.4857], ["H", "2i", 0.2914, 0.1266, 0.3328], ["H", "2i", 0.3137, 0.9649, 0.0749], ["H", "2i", 0.4677, 0.6559, 0.1224], ["H", "2i", 0.4742, 0.8856, 0.0565], ["H", "2i", 0.497, 0.0547, 0.2061], ["O", "2i", 0.1486, 0.0521, 0.8329], ["O", "2i", 0.1571, 0.2312, 0.7169], ["O", "2i", 0.1596, 0.395, 0.5839], ["O", "2i", 0.3759, 0.3704, 0.3371], ["O", "2i", 0.4786, 0.395, 0.1485], ["N", "2i", 0.2694, 0.0704, 0.3907], ["N", "2i", 0.414, 0.4509, 0.261]]}}, "values": {"formation_energy_eV_per_atom": -0.244, "energy_above_hull_meV_per_atom": 302, "cohesive_energy_eV_per_atom": 5.25, "band_gap_eV": 1.01, "gap_is_direct": false, "least_direct_gap_eV": 1.03, "density_g_per_cm3": 1.66, "volume_Å3_per_atom": 9.23, "magnetic_order": "none", "covalent_groups_of_non_metals_per_formula_unit": {"C14H4O6": 1, "C7H8N2O2": 2}, "dimensions_of_bonding": 0, "is_polar": false, "nearest_neighbours_Å": {"H–N": 1.01, "C–H": 1.08, "C–O": 1.2, "O–N": 1.24, "C–N": 1.34, "C–C": 1.37}, "neighbours": {"C1, C3, C8, C10 and C13": "1 H at 1.08 to 1.09 Å and 2 C at 1.37 to 1.42 Å (C–C–C 119 to 121°)", "C2, C4, C5 and C12": "3 C at 1.38 to 1.49 Å", "C6 and C7": "2 O (1 at 1.20 and 1 at 1.39 Å) and 1 C at 1.46 to 1.47 Å", "C9 and C11": "1 N at 1.34 to 1.42 Å and 2 C at 1.40 to 1.43 Å", "C14": "3 H (2 at 1.09 and 1 at 1.10 Å) and 1 C at 1.49 Å", "H1, H2, H4, H5, H7, H8, H9 and H10": "1 C at 1.08 to 1.10 Å", "H3": "1 N at 1.01 Å, facing 1 O at 2.20 Å (N–H···O 172°)", "H6": "1 N at 1.01 Å, facing 1 O at 1.93 Å (N–H···O 152°)", "O1 and O3": "1 C at 1.20 Å", "O2": "2 C at 1.39 Å (126° apart)", "O4 and O5": "1 N at 1.24 Å", "N1": "2 H at 1.01 Å (115° apart) and 1 C at 1.34 Å", "N2": "2 O at 1.24 Å (122° apart) and 1 C at 1.42 Å"}, "lowest_mixture_of_other_formulas": [{"formula": "(NH4)4(CO3)(HCO3)2·H2O", "space_group": "Fmm2", "share_of_atoms": 0.597, "formation_energy_eV_per_atom": -0.915, "structure_is_from": "the Materials Project"}, {"formula": "C", "share_of_atoms": 0.403}], "energy_above_that_mixture_meV_per_atom": 302}, "measured": ["Measured at 100 K: a = 8.307 Å, b = 8.894 Å, c = 9.179 Å, α = 110.23°, β = 103.87° and γ = 97.11° (Cheney et al., Crystal Growth & Design, 2007; COD 4504263). The relaxed volume is 4.9% smaller. In the measured cell, the relaxed fractional coordinates put every atom but H within 0.07 Å of its measured place, and every H within 0.27 Å. A measured place of H is often rough, above all where it was found with X-rays, which hardly see H and put it too near the atom that it is bonded to."], "notes_on_the_results": {"notes": ["DFT reaches this structure both by itself and after a learned potential has taken the relaxation's first steps. No distortion of lower symmetry was looked for, except any that an order of spins or orbitals brings, so the crystal may be unstable against one.", "The strongest bonds, judged by their lengths, form separate C₁₄H₄O₆ and C₇H₈O₂N₂ groups, and the shortest contact between those is H–O at 1.93 Å. That joins two of one kind of part, and not parts of different kinds. Between atoms other than H it is O–N at 2.86 Å.", "No moments survive from a start with parallel spins.", "The band gap is indirect, from a point near k = (0.27, 0.18, 0.27) to the zone-boundary point k = (0.5, −0.5, 0). The least direct gap lies at a point near k = (−0.5, 0.25, 0.04). Here k is in the reciprocal axes of the conventional cell.", "In our tests on crystals of molecules, so narrow a gap in r²SCAN+rVV10 was typically 25 to 40% narrower than HSE06's, which may itself be too narrow."]}, "run_times": {"relaxation_and_ground_state": ["The learned potential PET-MAD, first guess at the structure, which DFT may not use (62 atoms): 42 s on 4 vCPUs (Intel Xeon).", "r²SCAN+rVV10 single point, 2 runs (62 atoms, 18 k-points, spin-polarised): 18 to 19 s each on 16 vCPUs.", "r²SCAN+rVV10 relaxation, 5 runs (62 atoms): from 11 s (36 k-points, 2 steps) to 58 s (36 k-points, 15 steps) on 16 vCPUs, summing to 2.2 min.", "r²SCAN+rVV10 single point with band energies, 2 runs (62 atoms, 3×3×3 k-mesh): 21 s (bands at 52 k-points) and 26 s (bands at 98 k-points) on 16 vCPUs (AMD EPYC).", "Together these used 60 vCPU-minutes."]}}